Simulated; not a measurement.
{"formula": "Cu4Al3", "space_group": "R-3", "property": "relaxed structure and formation energy", "method": {"name": "r²SCAN", "program": "dft", "known_error": "On alloys and other crystals with few anions or none in our tests, it missed measured formation enthalpies by 0.05 eV per atom and volumes by 1.5% on average. Its competing phases and elements may have used any of our builds. Put on one zero, their energies agreed within 0.13 meV per atom in nine of ten, but about one magnetic run in fifty ended in another state."}, "notes": ["A learned potential took the relaxation's first steps, and DFT finished it. No distortion of lower symmetry was looked for, except any that an order of spins or orbitals brings, so the crystal may be unstable against one.", "The hull is built from a list of measured and predicted phases of these elements, in the same method. Most of those were relaxed by a learned potential and then loosely by DFT, which in a few left the potential's cell as it was.", "In our tests the cohesive energies of 22 transition metals missed by 0.4 eV per atom on average, and a compound carries its elements' errors in proportion.", "The states at the Fermi level are averaged over about 0.1 eV.", "A label such as Cu1 counts that element's sites, in the structure's order.", "The formation energy is relative to fcc Cu and fcc Al.", "Our list of phases has no other structure of this formula, so none was compared."], "values": {"formation_energy_eV_per_atom": -0.211, "energy_above_hull_meV_per_atom": 24, "cohesive_energy_eV_per_atom": 3.98, "band_gap_eV": 0.0, "states_at_fermi_level_per_eV_per_atom": 0.15, "unenhanced_sommerfeld_coefficient_mJ_per_K2_per_mol_of_atoms": 0.35, "density_g_per_cm3": 6.3, "volume_Å3_per_atom": 12.62, "magnetic_order": "none", "dimensions_of_bonding": 3, "is_polar": false, "nearest_neighbours_Å": {"Cu–Al": 2.51, "Cu–Cu": 2.54}, "neighbours": {"Cu1": "8 Cu (2 at 2.54 and 6 at 2.60 Å) and 6 Al at 2.86 Å", "Cu2": "6 Al at 2.52 Å and 8 Cu (2 at 2.54 and 6 at 2.95 Å)", "Cu3": "7 Al at 2.51 to 2.56 Å and 7 Cu at 2.60 to 3.03 Å", "Al": "9 Cu at 2.51 to 2.86 Å and 5 Al (1 at 2.90, 2 at 2.97 and 2 at 2.99 Å)"}, "lowest_mixture_of_other_formulas": [{"formula": "CuAl", "space_group": "C2/m", "share_of_atoms": 0.629, "formation_energy_eV_per_atom": -0.238, "structure_is_from": "the Materials Project"}, {"formula": "Cu9Al4", "space_group": "P-43m", "share_of_atoms": 0.371, "formation_energy_eV_per_atom": -0.23, "structure_is_from": "the Materials Project"}], "energy_above_that_mixture_meV_per_atom": 24}, "measured": ["Measured on Cu4Al3 (monoclinic): band gap 0 eV (metallic, no gap).", "Measured on Cu4Al3 (ζ): density 5.6 g/cm³."], "structure": {"cell": {"a": 10.976, "c": 5.081}, "sites": [["Cu", "3a", 0, 0, 0], ["Cu", "3b", 0, 0, 0.5], ["Cu", "18f", 0.0494, 0.2435, 0.1751], ["Al", "18f", 0.0475, 0.2339, 0.6779]], "relaxed_in": "r²SCAN", "before_relaxation": {"source": "a calculated one from the Alexandria database", "space_group": "R-3", "cell": {"a": 11.108, "c": 5.124}, "sites": [["Cu", "3a", 0, 0, 0], ["Cu", "3b", 0, 0, 0.5], ["Cu", "18f", 0.0499, 0.2453, 0.1779], ["Al", "18f", 0.0478, 0.2333, 0.6808]]}}, "notes_on_the_results": {"notes": ["The relaxed crystal is itself among the listed phases, one from Alexandria.", "No lower state came from starting with parallel spins."]}, "run_times": {"relaxation_and_ground_state": ["The learned potential PET-MAD, first guess at the structure, which DFT may not use (14 atoms): 11 s on 4 vCPUs (Intel Xeon).", "r²SCAN single point, 5 runs (14 atoms): from 7 s (200 k-points, light settings) to 19 s (640 k-points) on 4 vCPUs, summing to 72 s.", "r²SCAN relaxation, 2 runs (14 atoms): 23 s (256 k-points, 5 steps) and 28 s (640 k-points, 4 steps) on 4 vCPUs.", "r²SCAN single point with band energies (14 atoms, 288 k-points, bands at 255 k-points): 3 s on one H100 GPU.", "Together these used 8.9 vCPU-minutes and 3 s of an H100."]}}